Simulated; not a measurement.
{"formula": "YAgMgF6", "space_group": "P4_2nm", "property": "point defect", "of": {"defect": "interstitial F"}, "method": {"name": "r²SCAN supercell at one k-point, searched from several starting structures in PBEsol, corrected for its size, and set against HSE06's band edges", "program": "VASP 6.6.1, with our DFT code for the band edges and the permittivity, and pydefect 0.10.1 for the correction"}, "notes": ["Charges from +1 to −1 were calculated, in a supercell of 72 atoms whose images lie 10.2 Å apart. There, at one mean-value k-point, away from Γ, VASP relaxed eight defect structures with PBEsol, and then, with r²SCAN, the best at each charge that the defect held. A relaxation stops, often at its first step in the second functional, once it is predicted to gain under 4 meV more in the first or 8 meV in the second, and that gain is counted. One that runs out of steps may have up to 50 meV left. The size correction (after Kumagai and Oba) uses a static permittivity of 6.0 to 7.1 by axis.", "Only its likeliest places were calculated, so a lower one may have been missed. Only the nearest neighbours are listed, so longer bonds may be left out.", "The remaining notes are on the crystal's structure and ground state.", "r²SCAN puts Cu's and Ag's filled d levels too high, so such a compound's gap is typically 1 to 2 eV too narrow, and can close."], "caution": "Some of these results are doubtful; see the notes after them.", "values": {"stable_charges": null, "transition_levels": null, "formation_energy_with_fermi_level_at_valence_band_top_eV": null, "formation_energy_with_fermi_level_in_mid_gap_eV": null}, "structure": {"cell": {"a": 5.111, "c": 10.054}, "sites": [["Ag", "2a", 0, 0, 0], ["Y", "2a", 0, 0, 0.3283], ["Mg", "2a", 0, 0, 0.6669], ["F", "4c", 0.1736, 0.1736, 0.5092], ["F", "4c", 0.2011, 0.2011, 0.8031], ["F", "4c", 0.2267, 0.2267, 0.1856]], "relaxed_in": "r²SCAN", "starting_structure": "a calculated one from the Alexandria database"}, "ground_state": {"method": "r²SCAN", "program": "our DFT code", "energy_above_hull_meV_per_atom": 92, "magnetic_order": "none"}, "notes_on_the_results": {"notes": ["The band edges are HSE06's, by our DFT code, 4.9 eV apart. Aligned by the mean electrostatic potential, HSE06's valence-band top lies 1.09 eV below r²SCAN's, and its conduction-band bottom 0.52 eV above r²SCAN's, whose gap is 3.31 eV with the supercell's settings. Unless it is said below, a deep level stays put while those edges move, so its depth changes by that edge's shift.", "The defect's levels aren't settled, since at a charge of +1 a run didn't finish or didn't settle.", "The study goes on without counting those runs of the defect, so none of the numbers below is settled. That leaves no calculated state at a charge of +1, though one there may be stable. It may lie far lower, so any formation energy below may be far too high, and any charge beyond those that were calculated is a guess. As the Fermi level rises through the gap, the defect's charge goes from 0 to −1. (0/−1) lies 2.09 eV above the valence-band top and 2.84 eV below the conduction-band bottom: its hole traps itself on a single Ag (one with 6 F neighbours). That comes from the closed shell's own orbital, counted from the band edge, which avoids the self-interaction that spreads such a carrier. This level moves with that edge, so HSE06's shift is no part of its depth.", "At a charge of −1, it has 2 Y at 2.32 Å, 6 F at 2.56 to 2.81 Å and 2 Ag at 2.60 Å. At a charge of 0 the defect has the trapped hole. 82% of its orbital is on one Ag. The Ag's 6 bonds to F, of 2.38 to 2.60 Å, change by between −0.33 and +0.11 Å.", "Formation energy, not settled: −1.32 eV with the Fermi level in mid-gap (−0.94 eV at the valence-band top and −3.78 eV at the conduction-band bottom), under the conditions of growth that favour the defect most, with a chemical potential, counted from the element at 0 K, of −1.61 eV for F, in equilibrium with solid YAgF₄ (structure by analogy), solid AgF₂ from the Materials Project and solid YF₃ from the Materials Project. Under the conditions that favour it least, it costs 0.59 eV more. Where the energy is below zero, the defect would form until it had moved the Fermi level. These energies put the crystal 92 meV per atom above its competing phases of other formulas, so it is taken as level with them, which narrows the chemical potentials' range or fixes them.", "At a charge of 0 the defect can capture an electron from the conduction-band bottom, which frees 2.84 eV. Its luminescence isn't settled, since its levels aren't, so these numbers are only for information. The atoms then move, by 3.8 amu^½ Å in mass-weighted distance, and give 1.77 eV to phonons, so the emission peaks at 1.07 eV. Of that relaxation, 0.53 eV is the correction for the cell's size, mostly for the ions' polarisation beyond it. The motion and its forces are only those within the cell. By the forces that set off that motion, the phonons' mean energy is 49 meV, and so the Huang–Rhys factor is 36. That makes the band 0.70 eV wide at half its height in the cold, and 0.81 eV at 300 K. The two states' parabolas cross 0.16 eV up, which is the classical barrier to capture without light. Any error in HSE06's gap passes into these energies.", "At a charge of +1 at least one starting structure didn't settle, or rearranged the whole cell, and is left out."], "on_the_method": {"known_error": "This sort of defect wasn't checked systematically, but donors' levels deeper than 0.1 eV were 0.4 eV from measured ones on average, and anion vacancies' 0.6 eV; formation energies were 0.5 eV off for Schottky and Frenkel pairs, nearly all in halides, and a like calculation of neutral oxygen vacancies was 0.8 eV off."}}, "run_times": {"this_property": ["Our DFT code, r²SCAN single point (18 atoms, 75 k-points): 9 s on 4 vCPUs (Intel Xeon).", "Our DFT code, HSE06 single point with band energies (18 atoms, 18 k-points, bands at 1 k-point): 32 s on 16 vCPUs (AMD EPYC).", "Our DFT code, r²SCAN single point with band energies (18 atoms, 64 k-points, bands at 4 k-points): 12 s on 4 vCPUs (Intel Xeon).", "Our DFT code, r²SCAN DFPT Γ-point phonons, permittivity and Born charges with their ground state (18 atoms, 75 k-points, further k-points of its own for the field's response): 54 s on 16 vCPUs (AMD EPYC).", "pydefect, finite-size charge corrections, 12 runs: 2 to 3 s each on 4 vCPUs, summing to 29 s.", "Its runs, timed or not, include those on the perfect crystal, and any on an element, but not those behind its hull of competing phases."]}}